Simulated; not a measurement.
{"formula": "UGeCl6", "space_group": "R-3", "property": "magnetic ground state among collinear orders", "method": {"name": "r²SCAN+U (U = 1 eV on uranium)", "program": "dft", "known_error": "On oxides and halides of Ce and uranium we have tested it on only two measured magnets, which are too few to give its error."}, "notes": ["The moments are spins alone, and a site's is that within a sphere whose radius is about 0.4 of its atom's shortest bond.", "The values with spin–orbit coupling rest on a further run, with no atom moved and the spins started along c. All the others leave it out. A small change in an actinide's spin doesn't show that the coupling matters little.", "The moments on uranium are the spins alone, without the orbital moment, which opposes the spin and is usually as large or larger. The real moments on uranium, and their order, may be quite different, or they may vanish.", "In our tests on UO₂, CeO₂ and CeF₃, the gap in r²SCAN+U was about 1 to 3 eV too narrow (against the measured gaps in Chen and Kaltsoyannis, J. Phys. Chem. C 126, 11426, 2022; Lukens et al., Chemical Science, 2023; and Itoh et al., Journal of Luminescence, 2009).", "With spin–orbit coupling a gap in r²SCAN+U is usually too narrow, so it needn't be nearer the real one than the gap without."], "caution": "Some of these results are doubtful; see the notes after them.", "structure": {"cell": {"a": 6.545, "c": 18.393}, "sites": [["U", "3a", 0, 0, 0], ["Ge", "3b", 0, 0, 0.5], ["Cl", "18f", 0.0043, 0.3405, 0.7506]], "relaxed_in": "r²SCAN+U (U = 1 eV on uranium)", "starting_structure": "a calculated one from the Alexandria database"}, "values": {"magnetic_order": "ferromagnetic", "kind_of_order_is_decided_in_this_method": false, "net_moment_μB_per_formula_unit": 2.0, "magnetisation_T": 0.1, "site_moments_μB": {"U": 1.89}, "with_spin_orbit": {"sizes_of_spin_moments_μB": {"U": 1.78}, "net_spin_moment_μB_per_formula_unit": 1.9}, "without_it_on_the_same_k_points": {"sizes_of_spin_moments_μB": {"U": 1.89}, "net_spin_moment_μB_per_formula_unit": 2.0}, "list_of_orders": [{"order": "spins opposed in 2/3 of the U–U pairs at 6.55 Å and 2/3 at 7.20 Å", "energy_meV_per_magnetic_atom": -0.3}, {"order": "parallel spins", "energy_meV_per_magnetic_atom": 0}, {"order": "spins opposed in none of the U–U pairs at 6.55 Å and all at 7.20 Å", "energy_meV_per_magnetic_atom": 0.4}, {"order": "spins opposed in 2/3 of the U–U pairs at 6.55 Å and 1/3 at 7.20 Å", "energy_meV_per_magnetic_atom": 0.6}]}, "ground_state": {"method": "r²SCAN+U", "program": "dft", "energy_above_hull_meV_per_atom": 66}, "notes_on_the_results": {"notes": ["By their coarse meshes of k-points, the list's energies can be several meV off.", "The lowest orders that were compared lie within 1 meV per magnetic atom of each other, so in this method the crystal would order only below about 10 K, if at all, unless other pairs of spins couple more strongly.", "The magnetic order is undecided, since the lowest states are too close to rank with confidence. One of them has opposed spins and no net moment, and the values are for another.", "No state is clearly lower than this one, of those found from five collinear starts. The list's distances and energies, per U, are from rougher runs with fewer k-points, on the structure relaxed from parallel spins. With the full k-points, and relaxed only where that promised a gain, the best other state lies 0.1 meV per U lower. That is so slight that parallel spins are shown by convention. The gap depends on the order: in r²SCAN+U and on the same k-points, another state, with opposed spins and no net moment, has a gap that is 0.19 eV wider. In the rougher runs, an opposed order at +0.4 meV per U has a gap in r²SCAN+U that is 0.37 eV wider than parallel spins'. The list leaves out the state without moments, which lies at +1231.", "The electrons with a U may settle in several states, and this is the lowest that a search found in this cell."]}}